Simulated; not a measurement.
{"formula": "CdSO4", "space_group": "Pmn2_1", "property": "a structure, formation energy and energy above competing phases from up to four learned potentials", "method": {"name": "a look by learned potentials, starting from the crystal as relaxed in r²SCAN", "program": "UPET 0.3.1; MACE 0.3.16; ASE 3.30", "run_in": "the learned potential PET-MAD", "as_run": ["Learned potentials relaxed the crystal again, with its symmetry kept, so the structure and all values here come from their relaxations and not from DFT's. They give no moments and no gap. This is PET-MAD's structure."], "in_general": "Up to four learned potentials, and not DFT, relax the crystal, its elements and its likeliest competing phases: PET-MAD 1.6 and PET-OMATPES, which learned r²SCAN, and PET-OMat and MACE-MPA-0, which learned PBE. The first that suits it gives the values. None has dispersion or tells magnetic orders apart. For nine in ten dense, nonmagnetic crystals, volume was within 1% of r²SCAN's, and energy above competing phases within 25 meV per atom. ASE relaxes each structure, and our own scripts compare their energies. A gas is taken as a solid, with a fixed correction to r²SCAN's gas in the potentials that learned that functional.", "caveats": ["This is the usual orthorhombic CdSO₄. We have no sound structure of the trigonal form that has also been reported."]}, "notes": ["potential | learned from | space group | volume (Å³ per atom) | formation energy (eV per atom) | height above the lowest mixture (meV per atom) | height above the formula's lowest other listed structure (meV per atom)", "Fixed settings of the potentials' relaxations of a crystal and its competing phases, unless a run says otherwise: BFGS moves the atoms and the cell together, in steps of up to 0.15 Å, until the forces are under 0.003 eV/Å or ten energies in a row lie within 0.04 meV per atom. It stops after 300 steps, or fewer in a cell of over 20 atoms, and has then settled only if its energy moved by under 2 meV per atom in the last fifth of those steps."], "structure": {"cell": {"a": 6.578, "b": 4.712, "c": 4.741}, "sites": [["Cd", "2a", 0, 0.1389, 0], ["S", "2a", 0, 0.666, 0.478], ["O", "2a", 0, 0.3593, 0.4181], ["O", "2a", 0, 0.7005, 0.7879], ["O", "4b", 0.1796, 0.8066, 0.3478]], "relaxed_in": "r²SCAN", "starting_structure": "a measured one from the Crystallography Open Database"}, "values": {"volume_in_a_learned_potential_at_its_own_relaxed_structure_in_Å³_per_atom": 12.26, "formation_energy_in_a_learned_potential_at_its_own_relaxed_structures_in_eV_per_atom": -1.533, "energy_above_competing_phases_in_a_learned_potential_at_its_own_relaxed_structures_in_meV_per_atom": -91}, "notes_on_the_results": {"notes": ["Learned potentials relaxed the crystal again, with its symmetry kept, so the structure and all values here come from their relaxations and not from DFT's. They give no moments and no gap. This is PET-MAD's structure.", "Relaxed CdSO₄: space group Pmn2_1, 12 atoms in the primitive cell, 12.26 Å³ per atom, 4.71 g/cm³", "{\"group\": \"Pmn2_1\", \"cell\": {\"a\": 6.565, \"b\": 4.723, \"c\": 4.745}, \"sites\": [[\"Cd\", \"2a\", 0, 0.1351, 0], [\"S\", \"2a\", 0, 0.665, 0.4766], [\"O\", \"2a\", 0, 0.3595, 0.4149], [\"O\", \"2a\", 0, 0.6992, 0.7862], [\"O\", \"4b\", 0.18, 0.8063, 0.3469]]}", "Neighbours: Cd has 8 O at 2.24 to 2.97 Å. S has 4 O (1 at 1.47, 1 at 1.48 and 2 at 1.49 Å). O1 has 1 S at 1.47 Å and 2 Cd at 2.24 and 2.97 Å. O2 has 1 S at 1.48 Å and 2 Cd at 2.30 and 2.85 Å. O3 has 1 S at 1.49 Å and 2 Cd at 2.24 and 2.55 Å. The shortest Cd–S distance is 3.17 Å.", "PET-MAD | r²SCAN | Pmn2_1 | 12.26 | −1.533 | −91 | 1", "PET-OMATPES | r²SCAN | Pmn2_1 | 12.23 | −1.514 | −96 | −1", "PET-OMat | PBE | Pmn2_1 | 13.06 | −1.350 | −57 | 12", "MACE-MPA-0 | PBE | Pmn2_1 | 12.84 | −1.305 | −63 | 6", "Each potential's energies are on its own scale. It relaxed the elements too, and the listed phases that were likeliest to compete: 2 compounds of other formulas and 2 other structures of this formula. In PET-MAD the energy above these competing phases is −91 meV per atom, which is the height above the mixture. The crystal lies within 5 meV per atom of the lowest other listed structure in that potential, which counts as a tie.", "In each potential, the lowest mixture is 58% Cd₃O(SO₄)₂ (structure by analogy, space group Cmcm) and 42% CdS₂O₇ (from the Materials Project, space group P2_1/c), by atoms. In each potential, the formula's lowest other listed structure is CdSO₄ (from the Materials Project, space group Cmcm).", "Relaxing the crystal took 15 steps in PET-MAD, 14 steps in PET-OMATPES (from PET-MAD's result), 27 steps in PET-OMat and 26 steps in MACE-MPA-0."]}, "run_times": {"this_calculation": ["The learned potentials MACE-MPA-0, PET-MAD, PET-OMat and PET-OMATPES, relaxation in each, 10 runs: from 20 s (2 atoms) to 1.9 min (32 atoms) on 4 vCPUs, summing to 7.3 min."]}}